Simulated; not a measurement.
{"property": "binding of a point defect to a dislocation", "host": "AlSb", "host_structure": "zinc-blende", "dislocation": "30° Shockley partial", "burgers_vector": "1/6⟨112⟩, 2.52 Å long", "line": "⟨110⟩", "glide_plane": "{111}", "core": "Sb core", "form": "glide set, with its core atoms paired along the line", "defect": "interstitial Zn", "series": ["Interstitials at the 30° Shockley partial (Sb core) in AlSb, by defect", "Interstitial Zn at the dislocations of AlSb, by dislocation"], "definition": "The defect's energy in the perfect crystal less that at its best place found at the core, each over the same cell without it, so that a positive value means attraction. The defect is defined by the atoms added and removed, and may take any shape. The main value has the Fermi level at the middle of each method's own gap, and on each side the charge that HSE06 makes stable there, among those found. The cores' own bands keep their filling.", "cell": "A periodic cell of 576 atoms, 17.5 Å long along the line, has two straight dislocations of opposite sign, joined by a ribbon of intrinsic stacking fault. Each lies 21 Å from the nearest other, and the cell was strained to cancel its mean stress, except along the line. The two cores are chemically unlike, and can carry opposite charges, which shifts each one's electrostatic potential. One dislocation takes the defect.", "method": "Plane-wave PAW DFT in our DFT code, at 0 K, with no vibrations or spin–orbit coupling. Every run has a cutoff of 330 eV (the middle of its fade, and below the program's default for many elements), with our DFT code's larger frozen core for Sb, and Gaussian smearing of 0.01 eV. r²SCAN relaxed the structures, at its own lattice. The values in HSE06 and a dielectric-dependent r²SCAN hybrid (9.7% exact exchange, which is 1/ε∞ in r²SCAN) are single points on those. Each supercell's energy follows our DFT code's search for lower electronic states, magnetic ones included. The reference is a perfect supercell of 576 atoms with the same length along the line. Forces are under 0.02 eV/Å, at the k-point (¼, ¼, ¼). Charged cells have Kumagai and Oba's correction, with r²SCAN's static permittivity (a mean of 11.6), and the two cells are aligned by the potential at the atoms farthest from the cores. A charge counts only where our own test finds its carriers bound to the defect, and not spread through the cell or along a core. A carrier that only a hybrid's own relaxation would trap is missed.", "search": "At the core the learned potential PET-MAD made 96 relaxations, from unlike hollows and other places and from random leaps. At each charge of the main search another learned potential relaxed 76 starts. In 88 more in all, the interstitial had changed places with a near atom. DFT relaxed 27 structures: the lowest of those, and at other charges its own lowest, and some for their likeness to the crystal's best. The perfect crystal was searched likewise, with 13 in DFT.", "known_errors": "This kind of calculation missed its small check against measurements. In Si, r²SCAN binds neutral O 44% and neutral B 90% more strongly than measured, and neutral Au 53% more weakly, though measurements average over sites. A weaker check of sites, mostly against images of nitride alloys, passed with 9 of 10: in eight cases in GaN, AlN and diamond (four from one experiment) r²SCAN puts the solute on the observed side of the core, as its size alone would, and in GaN it picks the dislocation that gathers more Al, but not the one that gathers more Mg. Binding energies in other hosts, and the charge levels, are unchecked. In 15 repeats, a cell with 1.8 times the atoms changed r²SCAN's binding by 0.025 eV (3%) on average, and by up to 0.08 eV (20%) for a charged dopant in GaAs. In 5, a longer line changed it by 0.016 eV (1%) on average. In 29 random cases, two searches from different seeds, one twice as wide and neither with exchanges of atoms, gave main values within 0.05 eV in 25. For a vacancy and an interstitial in SiC they differed by 0.6 and 0.7 eV (19 and 66%). In 6 cases the energy at some charge differed by over 0.1 eV, so the other charges and the levels are less sure. On 67 bindings in 14 semiconductors, r²SCAN in VASP differed by 0.024 eV (2%) on average, and at most by 0.18 eV (43%), for Cu in InP. That leaves out five in which VASP ended in another spin state, and those in which it gave no value. In 58 tests of r²SCAN, PBEsol and RPBE on small cells, these settings gave forces within 0.5% of those at 600 eV with the default cores.", "charge": {"at_the_core": 0, "in_the_perfect_crystal": 0}, "binding_energy_eV": {"r²SCAN": 1.41, "HSE06": 1.44, "dielectric-dependent r²SCAN hybrid": 1.54}, "by_charge": {"+2": {"r²SCAN at the core": "4 Sb + 6 Al at 2.70–3.22 Å, 0.0 μB, and metastable, as freeing carriers to a band gains 0.99 eV", "r²SCAN in the perfect crystal": "4 Sb + 6 Al at 2.72–3.17 Å, 0.0 μB"}, "+1": {"r²SCAN at the core": "leaves holes in a band", "r²SCAN in the perfect crystal": "4 Al + 6 Sb at 2.74–3.12 Å, 1.0 μB"}, "0": {"r²SCAN at the core": "2 Sb + 1 Al at 2.52–2.83 Å, 0.0 μB", "r²SCAN in the perfect crystal": "4 Al + 6 Sb at 2.69–3.15 Å, 0.0 μB", "binding_eV": {"r²SCAN": 1.41, "HSE06": 1.44}}, "−1": {"r²SCAN at the core": "2 Sb + 1 Al at 2.53–2.87 Å, 1.0 μB, but not stable while the clean core is neutral, so the core itself may hold these carriers", "r²SCAN in the perfect crystal": "not calculated"}, "−2": {"r²SCAN at the core": "2 Sb + 2 Al at 2.54–3.15 Å, 0.0 μB, but not stable while the clean core is neutral, so the core itself may hold these carriers", "r²SCAN in the perfect crystal": "leaves electrons in a band"}}, "charge_levels": {"about": "Transitions between the charges that count, in eV above the perfect crystal's valence edge, so with no shallow, hydrogen-like ones. HSE06 has only the charges that r²SCAN makes stable, or nearly so, in or near its gap, at the core or in the crystal. The core's are given only within the window in which the clean core stays neutral, as judged by the clean array's bands and by opening a bond to trap two carriers.", "r²SCAN": {"crystal's_gap": 1.52, "in_the_perfect_crystal": {"+2/+1": 0.16, "+1/0": 0.37}, "window": [0.14, 0.78], "at_the_core": "none found", "binding_eV_with_the_Fermi_level_at_the_window's_ends": [1.16, 1.41]}, "HSE06": {"crystal's_gap": 1.79, "in_the_perfect_crystal": {"+2/+1": 0.38, "+1/0": 0.61}, "window": [0.14, 1.01], "at_the_core": "none found", "binding_eV_with_the_Fermi_level_at_the_window's_ends": [0.74, 1.44]}}, "by_place": {"about": "r²SCAN's binding at each unlike place that it relaxed, with the charge +2 there and in the perfect crystal. It leaves out 4 where the defect didn't hold that charge or the other dislocation changed, which may be lower.", "columns": ["x from the core's middle (Å)", "y", "the clean site's volume (% over the crystal's)", "nearest atoms", "binding (eV)"], "rows": [[-1.4, -5.4, -2.0, "4 Sb + 6 Al at 2.70–3.22 Å"], [1.9, 5.3, 2.4, "4 Sb + 6 Al at 2.71–3.27 Å"], [4.7, -1.8, -0.7, "4 Sb + 6 Al at 2.71–3.38 Å"], [3.2, 1.8, 1.6, "4 Sb + 5 Al at 2.70–3.30 Å"]]}, "structures_in_r²SCAN": {"about": "Of the main states. Atoms are given in Å from the guest, with z along the line, and at the core y normal to {111}. The crystal's nearest neighbours are 2.68 Å apart. An interstitial's clean site is the six nearest atoms of the clean cell. A Löwdin charge depends on its basis, and suits only a comparison of the two places.", "clean_core": {"period_ang": 8.74, "in_8.74_ang_of_line": {"rings_of_3_4_5_or_7_atoms": {"5": 3}, "atoms_without_their_four_usual_neighbours": {"Sb bonded to 3 Al and 1 Sb": 2}}, "shortest_and_longest_bonds_ang": {"Al–Sb": [2.63, 2.77], "Sb–Sb": [2.93, 2.93]}, "least_and_greatest_bond_angle_deg": [92, 124]}, "at_the_core": {"ang_from_the_core's_middle": 1.2, "side": "the extra half-plane's (compressed)", "clean_site's_Voronoi_volume_percent_over_the_crystal's": 3.1, "nearest_atoms": "2 Sb + 1 Al at 2.52–2.83 Å", "host_atoms_that_moved_over_0.3_bonds": 1, "Lowdin_charge_e": 1.08, "moment_added_to_the_cell_muB": 0.0, "atoms": ["Zn 0.00 0.00 0.00", "Sb 0.30 0.04 2.50", "Sb 0.20 0.05 -2.55", "Al -2.08 1.18 -1.50", "Al 0.26 -2.57 -1.92", "Sb -3.27 0.23 0.75", "Al 2.68 1.14 2.15", "Al 2.63 1.12 -2.28", "Al 0.28 -2.62 2.55", "Sb 1.51 -3.40 0.29", "Al -2.05 1.17 2.99", "Sb 3.87 0.21 -0.06", "Sb -1.63 3.78 -0.98", "Al -3.44 -2.47 0.59", "Sb -2.24 -3.40 -1.64", "Al 3.99 -2.46 0.10", "Sb 2.31 3.75 1.65", "Al 0.96 4.60 -0.61"]}, "in_the_perfect_crystal": {"nearest_atoms": "4 Al + 6 Sb at 2.69–3.15 Å", "host_atoms_that_moved_over_0.3_bonds": 0, "Lowdin_charge_e": 0.83, "moment_added_to_the_cell_muB": 0.0, "relaxation_volume_from_the_cell's_pressure_ang3": 11.1, "atoms": ["Zn 0.00 0.00 0.00", "Al 1.27 -0.89 2.20", "Al 0.00 2.70 0.00", "Al -2.54 -0.89 0.00", "Al 1.27 -0.90 -2.20", "Sb 2.56 -1.81 0.00", "Sb -1.29 -1.81 2.22", "Sb -1.28 -1.81 -2.22", "Sb 1.28 1.82 2.22", "Sb 1.28 1.82 -2.22", "Sb -2.57 1.82 0.00"]}}, "run_times": ["r²SCAN relaxation of the host alone in the dipole's cell, with a search for lower electronic states, in our DFT code (576 atoms): 37 s on one H100.", "a search of a defect's sites and shapes, with the learned potential PET-MAD, 2 runs (576 atoms): 280 to 358 s each on 16 vCPUs (AMD EPYC).", "r²SCAN relaxation of the defect in the dipole's cell, with a search for lower electronic states, in our DFT code, 27 runs (577 atoms): 36 to 83 s each on one H100.", "relaxations with a learned potential, and not DFT, 14 runs (577 atoms): 4 to 22 s each on one shared H100.", "r²SCAN relaxation of the host after the guest has left, in the dipole's cell, with a search for lower electronic states, in our DFT code, 5 runs (576 atoms): 38 to 50 s each on one H100.", "HSE06 single point of the defect in the dipole's cell, with a search for lower electronic states, in our DFT code, 4 runs (577 atoms): 65 to 73 s each on one H100.", "HSE06 single point of the host alone in the dipole's cell, with a search for lower electronic states, in our DFT code (576 atoms): 66 s on one H100.", "r²SCAN relaxation of carriers that the clean core traps, in the dipole's cell, with a search for lower electronic states, in our DFT code, 2 runs (576 atoms): 40 to 42 s each on one H100.", "HSE06 single point of carriers that the clean core traps, in the dipole's cell, with a search for lower electronic states, in our DFT code (576 atoms): 70 s on one H100.", "dielectric-dependent r²SCAN hybrid single point of the defect in the dipole's cell, with a search for lower electronic states, in our DFT code (577 atoms): 94 s on one H100.", "dielectric-dependent r²SCAN hybrid single point of the host alone in the dipole's cell, with a search for lower electronic states, in our DFT code (576 atoms): 89 s on one H100.", "r²SCAN relaxation of the host alone in the perfect supercell, with a search for lower electronic states, in our DFT code (576 atoms): 31 s on one H100.", "r²SCAN relaxation of the defect in the perfect supercell, with a search for lower electronic states, in our DFT code, 13 runs (577 atoms): 35 to 204 s each on one H100.", "HSE06 single point of the defect in the perfect supercell, with a search for lower electronic states, in our DFT code, 3 runs (577 atoms): 62 to 64 s each on one H100.", "HSE06 single point of the host alone in the perfect supercell, with a search for lower electronic states, in our DFT code (576 atoms): 67 s on one H100.", "dielectric-dependent r²SCAN hybrid single point of the defect in the perfect supercell, with a search for lower electronic states, in our DFT code (577 atoms): 94 s on one H100.", "dielectric-dependent r²SCAN hybrid single point of the host alone in the perfect supercell, with a search for lower electronic states, in our DFT code (576 atoms): 93 s on one H100."]}